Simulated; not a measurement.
{"formula": "BaCu2Si2O7", "space_group": "Pnma", "property": "magnetic ground state among collinear orders", "method": {"name": "r²SCAN+U (U = 3 eV on Cu)", "program": "dft", "known_error": "It can choose the wrong order, or give one to a crystal that really has none, and on three antiferromagnets of divalent Cu in our tests, r²SCAN with a U made the strongest coupling 1.3 to 1.9 times the measured one. Its competing phases and elements may have used one too. Put on one zero, their energies agreed within 0.13 meV per atom in nine of ten, but about one magnetic run in fifty ended in another state."}, "notes": ["The moments are spins alone, and a site's is that within a sphere whose radius is about 0.4 of its atom's shortest bond.", "A label such as O2 counts that element's sites, in the structure's order.", "In our tests on ten oxides and oxychlorides of divalent Cu, the gap in r²SCAN with a U missed measured ones by 0.4 eV on average, and was from 1.0 too narrow to 0.4 too wide."], "caution": "Some of these results are doubtful; see the notes after them.", "values": {"magnetic_order": "antiferromagnetic", "kind_of_order_is_decided_in_this_method": true, "net_moment_μB_per_formula_unit": 0.0, "site_moments_μB": {"Cu": [0.7, -0.7], "O2": [0.05, -0.05], "O3": [0.05, -0.05]}, "list_of_orders": [{"order": "the ground state's order (spins opposed in all of the Cu–Cu pairs at 3.47 Å, none at 3.50 Å and all at 6.49 Å)", "energy_meV_per_magnetic_atom": -19.3}, {"order": "spins opposed in all of the Cu–Cu pairs at 3.47 Å, half at 3.50 Å and half at 6.49 Å", "energy_meV_per_magnetic_atom": -19.0}, {"order": "spins opposed in all of the Cu–Cu pairs at 3.47 Å, none at 3.50 Å and none at 6.49 Å", "energy_meV_per_magnetic_atom": -19.0}, {"order": "spins opposed in all of the Cu–Cu pairs at 3.47 Å, all at 3.50 Å and all at 6.49 Å", "energy_meV_per_magnetic_atom": -18.9}, {"order": "parallel spins", "energy_meV_per_magnetic_atom": 0}]}, "structure": {"cell": {"a": 6.864, "b": 13.175, "c": 6.922}, "sites": [["Ba", "4c", 0.012, 0.25, 0.0421], ["Cu", "8d", 0.223, 0.5039, 0.7914], ["Si", "8d", 0.001, 0.6341, 0.4748], ["O", "4c", 0.4046, 0.25, 0.9865], ["O", "8d", 0.0655, 0.1143, 0.7456], ["O", "8d", 0.1715, 0.1336, 0.3652], ["O", "8d", 0.1817, 0.5585, 0.5321]], "relaxed_in": "r²SCAN+U (U = 3 eV on Cu)", "starting_structure": "a measured one from the Crystallography Open Database"}, "measured": ["The measured magnetic order is antiferromagnetic, at 1.5 K, by neutron diffraction, on a single crystal (Kenzelmann et al., arXiv:cond-mat/0012452, 2000).", "The measured ordered moment of its Cu atoms is 0.15 μB, at 1.5 K, by neutron diffraction, on a single crystal (Kenzelmann et al., arXiv:cond-mat/0012452, 2000).", "A real order can be non-collinear, or repeat over a longer distance than any of the few arrangements that are calculated.", "An ordered moment that is measured by neutrons includes the orbital part, and in an antiferromagnet is lowered by zero-point fluctuations of the spins, while a calculated one is the spin within a sphere."], "ground_state": {"method": "r²SCAN+U", "program": "dft", "energy_above_hull_meV_per_atom": 0}, "notes_on_the_results": {"notes": ["By their coarse meshes of k-points, the list's energies can be several meV off.", "Spins are opposed in half of the Cu–Cu pairs at 3.48 Å and in all at 4.21 Å. The spins form alternating (011) layers, 3.1 Å apart.", "This is the lowest state found from 34 collinear starts. The list's distances and energies, per Cu, are from rougher runs with fewer k-points, on the structure relaxed from parallel spins. With the two compared states relaxed and with the full k-points, this state lies 20 meV per Cu below parallel spins. The list leaves out further states, from −18.9 up.", "The electrons with a U may settle in several states, and this is the lowest that a search found in this cell."]}}